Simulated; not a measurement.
{"formula": "Tl2CdCoF6", "space_group": "R-3m", "property": "refractive index and optical absorption", "method": {"name": "r²SCAN+U by independent particles, moved to HSE06's gap, without excitons, local fields, phonons or spin–orbit coupling", "program": "dft", "known_error": "We have no test on magnets, and in our tests on 54 other crystals with direct gaps over 1.2 eV, it missed the refractive index measured below the gap by 3% on average."}, "notes": ["In a magnet one shift for all transitions is crude, and those within an ion's own shell, which colour many such crystals, are missing. If p, d or f levels of Tl form a band edge, spin–orbit coupling mixes them, which can brighten a weak or forbidden transition, though not one that parity forbids, and can shrink the spread between polarisations.", "Spin–orbit coupling, which is left out, narrows the band gap by an estimated 0.15 eV, and may move the onsets by as much.", "The onsets share the error of HSE06's gap. In our tests on 44 magnetic insulators of 3d metals, HSE06 missed the measured gap, mostly an edge of absorption, by 0.7 eV on average, and was usually too wide.", "The remaining notes are on the crystal's structure and ground state.", "In our tests on five chlorides and bromides, the gap in r²SCAN with a U was up to 1.5 eV too narrow. We have tested no fluoride, whose gap may be several eV too narrow.", "With spin–orbit coupling a gap in r²SCAN+U is usually too narrow, so it needn't be nearer the real one than the gap without.", "r²SCAN+U can choose the wrong magnetic order, or give one to a crystal that really has none.", "With a U, an order of the d orbitals can distort a crystal far more than it really does."], "caution": "Some of these results are doubtful; see the notes after them.", "values": {"refractive_index_at_long_wavelengths": 1.8, "electronic_permittivity": 3.23, "refractive_index_at_589_nm": 1.83, "abbe_number": 33, "onset_of_direct_absorption_at_1_per_μm_eV": 4.97, "onset_above_band_gap_eV": 1.0, "onset_of_direct_absorption_at_10_per_μm_eV": 5.3, "direct_absorption_at_589_nm_per_μm": 0, "efficiency_of_an_ideal_solar_cell_0.5_μm_thick_by_direct_absorption_percent": 0.0}, "structure": {"cell": {"a": 6.027, "c": 14.813}, "sites": [["Tl", "6c", 0, 0, 0.2478], ["Cd", "3a", 0, 0, 0], ["Co", "3b", 0, 0, 0.5], ["F", "18h", 0.1612, 0.8388, 0.5784]], "relaxed_in": "r²SCAN+U (U = 2.3 eV on Co)", "starting_structure": "a calculated one from the Alexandria database"}, "ground_state": {"method": "r²SCAN+U", "program": "dft", "energy_above_hull_meV_per_atom": 0, "magnetic_order": "antiferromagnetic"}, "notes_on_the_results": {"notes": ["Every transition is moved up by 0.74 eV, which makes the least direct gap 3.97 eV, as in HSE06. That is also its band gap.", "The transition across r²SCAN+U's least direct gap is forbidden or nearly so: its Kane energy 2|p|²/m is under 0.01 eV. The first transition at that point whose mean Kane energy is 1 eV or more lies 1.14 eV higher.", "Direct absorption that is under 1 per μm, but can still matter in a thick piece, begins at the least direct gap of 3.97 eV.", "Some polarisation reaches 1 per μm at 4.70 eV, and at 5.10 eV all of them do, a spread of 0.39 eV. By axis, it is first reached at 4.72 eV across c and 5.10 eV along c. In between, the strongest absorption falls back to 1.1 per μm, at 4.84 eV.", "Up to 11 eV, the mean ε₂, smoothed by 0.1 eV, has peaks of 4.1 at 7.9 eV, 4.6 at 9.0 eV and 2.0 at 10.5 eV.", "The order of its spins splits polarisations that the given structure makes alike, so the spread of the onsets is unsure, and the birefringence may owe something to that order.", "The remaining notes are on the crystal's structure and ground state.", "The crystal's structure is within 0.1 Å of space group Fm-3m.", "The crystal's relaxation began in space group Fm-3m with 10 atoms in the primitive cell, and didn't keep that symmetry.", "In rougher runs, whose k-points may differ, another magnetic order lies only 1.0 meV per Co above the one that is given, and has a gap in r²SCAN+U that is about 0.3 eV wider."]}, "run_times": {"this_property": ["HSE06 single point with band energies (20 atoms, 18 k-points, bands at 6 k-points, spin-polarised): 28 s on 16 vCPUs (AMD EPYC).", "r²SCAN+U single point with independent-particle optics (20 atoms, 108 k-points, 180 bands, k·p interpolation between the k-points, spin-polarised): 53 s on 16 vCPUs (AMD EPYC).", "r²SCAN+U single point with independent-particle optics (20 atoms, 108 k-points, 1 k-point for the optics, 43 empty bands, spin-polarised): 42 s on 16 vCPUs (AMD EPYC).", "Together these used 33 vCPU-minutes."]}}